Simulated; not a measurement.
{"material": "amorphous Ge₃₉As₂₄Se₃₇", "family": "selector and phase-change alloys", "design": {"base": "Ge", "second": "Se", "second_percent": 37, "third": "As", "third_percent": 24, "fourth": null, "fourth_percent": 0}, "nominal_atomic_percent": {"As": 24.0, "Ge": 39.0, "Se": 37.0}, "method": "One cell of this glass, which learned potentials quenched from the melt and DFT then relaxed. One cell's values scatter about the glass's. The melts were cooled under a load, which was chosen to bring six trial glasses near their measured densities. So fast a quench leaves more disorder than a real glass has, and the composition may really crystallise or unmix. VASP then calculated the cells in r²SCAN+rVV10 at one k-point, without spin. A cell counts as relaxed if no force is over 0.15 eV/Å. A learned potential proposes how the ions follow a strain or a field, and directions in which it slides are pinned. That can leave one cell's modulus a fifth too high. The moduli are Voigt's averages, an upper bound. Neighbours are counted within 0.4 Å of the sum of their covalent radii but not across four-membered rings, and their means are over the atoms. The mean bond length averages each kind of bond's median. The formation energy is from the elements' crystals and molecules, whose runs had their own cutoff and k-meshes, with no correction. The electrons' responses are plain r²SCAN's. The spectrum is of independent electrons on a finer mesh, with the empty bands raised by HSE06's shift. Tauc's line is fitted where α is 100,000 to 400,000 per cm. The index is at 1550 nm, from that spectrum alone. The index leaves out the defects' absorption, below the Tauc gap or under 0.25 eV in r²SCAN. A nearly gapless cell's index can be a fifth from the others'.", "check_against_measurements": {"summary": "Against measurements on chalcogenide films and glasses, this method's mean error, and its root-mean-square error in a change, were: density 3% low and 4% (32 cases, and 1 with no value); Young's modulus 14% low and 20% (32 cases); index 7% high and 11% (18 cases); dielectric constant κ 4% high and 24% (8 cases, and 2 with no value); Tauc gap 22% low and 29% (27 cases). Over amorphous materials of all sorts, they were 1% high and 2% for 50 bond lengths, and 1% high and 13% for 53 coordination numbers. Between like materials the Tauc gap did no better than predicting no change. There were too few cases to judge dielectric constant κ. No formation energy or thermal conductivity was compared.", "properties": {"density": {"bar": "met", "least_change_taken_as_resolved": "10%"}, "Young's modulus": {"bar": "missed, with an error in a change of 20%, against a bar of 13% and 44% for predicting no change", "least_change_taken_as_resolved": "22%"}, "refractive index": {"bar": "missed, with an error in a change of 11%, against a bar of 3.5% and 22% for predicting no change", "least_change_taken_as_resolved": "13%"}, "mean bond length": {"bar": "missed, with an error in a change of 2.7% among films, against a bar of 2% and 22% for predicting no change", "least_change_taken_as_resolved": "4%"}, "mean coordination number": {"bar": "missed, with an error in a change of 13% (15% among films), against a bar of 10% and 69% for predicting no change", "least_change_taken_as_resolved": "17%"}}, "failed": {"Tauc gap, between like materials": "an error in a change of 29%, against a bar of 9% and 24% for predicting no change"}}, "atoms_in_the_cell": {"As": 24, "Ge": 39, "Se": 37}, "density_g_per_cm3": 4.788, "youngs_modulus_gpa": 33.838, "mean_coordination": 3.04, "mean_bond_length_angstrom": 2.468, "formation_energy_ev_per_atom": -0.064, "bulk_modulus_gpa": 23.339, "shear_modulus_gpa": 13.445, "failures": [], "structure_from_the_learned_potential": {"cubic_cell_side_angstrom": 13.818, "positions_angstrom": {"As": [[12.467, 13.414, 11.307], [9.63, 12.1, 5.554], [2.107, 3.495, 11.965], [12.409, 1.52, 5.813], [1.117, 13.518, 8.554], [10.347, 10.059, 4.43], [2.162, 0.481, 12.52], [6.476, 3.214, 6.766], [10.026, 13.26, 11.077], [2.847, 0.728, 5.405], [7.109, 2.593, 13.418], [12.438, 10.279, 0.183], [2.875, 3.011, 4.417], [13.634, 11.966, 5.069], [0.693, 11.117, 1.178], [4.588, 13.407, 2.188], [7.053, 13.191, 2.281], [12.23, 0.348, 13.62], [9.511, 11.671, 12.899], [2.846, 1.254, 7.806], [11.094, 12.245, 0.878], [6.805, 5.513, 7.637], [1.446, 11.579, 7.027], [6.306, 0.532, 12.301]], "Ge": [[0.643, 13.475, 0.494], [4.672, 2.172, 2.897], [12.604, 3.162, 11.714], [13.246, 6.191, 0.037], [9.238, 8.279, 5.722], [8.056, 6.78, 0.814], [0.501, 0.439, 4.664], [2.214, 7.937, 0.403], [7.653, 8.277, 9.124], [7.837, 1.687, 1.885], [1.7, 11.29, 3.588], [3.482, 10.459, 5.733], [4.87, 5.26, 9.175], [8.829, 10.389, 2.393], [2.551, 6.997, 6.45], [4.938, 0.014, 8.353], [13.169, 9.045, 6.238], [4.519, 11.047, 1.052], [6.295, 2.049, 8.936], [9.525, 5.07, 12.316], [12.971, 11.012, 11.697], [11.201, 2.827, 4.1], [4.276, 4.108, 6.049], [11.094, 4.473, 7.803], [1.607, 9.652, 8.755], [10.189, 11.429, 9.456], [6.854, 8.991, 3.224], [1.538, 10.448, 11.198], [0.28, 5.143, 4.866], [11.244, 6.48, 2.004], [2.32, 12.675, 10.595], [7.281, 6.336, 12.186], [8.641, 2.666, 9.677], [2.521, 10.284, 13.567], [2.964, 5.875, 12.065], [10.162, 6.375, 4.363], [7.396, 12.614, 13.712], [4.299, 0.609, 13.748], [7.57, 11.29, 6.687]], "Se": [[9.778, 8.481, 1.038], [4.306, 7.114, 10.497], [4.535, 9.317, 2.754], [0.641, 3.558, 10.105], [4.708, 6.278, 5.26], [0.426, 3.841, 13.698], [9.877, 8.07, 7.976], [6.312, 10.516, 13.383], [1.549, 9.002, 4.726], [7.044, 6.606, 2.973], [11.635, 9.698, 10.219], [12.785, 4.164, 2.962], [0.671, 7.196, 1.992], [8.499, 8.311, 11.39], [2.875, 4.752, 7.949], [5.126, 3.329, 10.585], [11.609, 5.411, 11.225], [4.036, 6.428, 0.303], [11.141, 12.184, 7.412], [7.775, 10.943, 9.085], [13.422, 3.463, 6.725], [3.764, 8.957, 7.794], [4.211, 2.914, 0.614], [5.826, 12.873, 6.296], [9.684, 4.205, 5.45], [9.271, 2.559, 12.093], [9.622, 4.841, 1.044], [0.231, 7.813, 8.262], [6.811, 3.181, 3.391], [1.192, 1.036, 2.381], [8.542, 5.053, 9.284], [12.28, 6.714, 5.665], [0.953, 7.294, 12.121], [4.626, 12.223, 10.055], [6.85, 9.05, 5.799], [10.138, 1.351, 2.546], [10.624, 2.088, 8.576]]}}, "structure_relaxed_by_dft": {"cubic_cell_side_angstrom": 13.785, "positions_angstrom": {"As": [[12.508, 13.359, 11.263], [9.644, 12.053, 5.459], [2.168, 3.504, 11.998], [12.462, 1.491, 5.831], [1.114, 13.485, 8.696], [10.38, 9.976, 4.4], [2.179, 0.526, 12.529], [6.411, 3.175, 6.757], [10.076, 13.229, 10.979], [2.74, 0.569, 5.292], [7.145, 2.55, 13.442], [12.484, 10.199, 0.147], [2.806, 2.917, 4.429], [12.862, 12.217, 4.151], [0.765, 11.043, 1.163], [4.578, 13.348, 2.224], [7.035, 13.108, 2.313], [12.226, 0.294, 13.581], [9.489, 11.623, 12.77], [2.801, 1.166, 7.697], [11.085, 12.127, 0.817], [6.732, 5.512, 7.501], [1.149, 11.379, 7.395], [6.293, 0.509, 12.318]], "Ge": [[0.693, 13.446, 0.538], [4.687, 2.16, 2.932], [12.599, 3.129, 11.727], [13.157, 6.2, 0.01], [9.202, 8.252, 5.684], [8.091, 6.759, 0.801], [0.37, 0.402, 4.394], [2.158, 7.885, 0.429], [7.639, 8.22, 9.122], [7.836, 1.649, 1.959], [1.301, 11.377, 3.687], [3.146, 10.666, 5.857], [4.865, 5.3, 9.13], [8.892, 10.357, 2.346], [2.525, 7.002, 6.468], [4.924, 13.772, 8.292], [13.096, 9.408, 6.5], [4.518, 11.03, 1.012], [6.271, 2.013, 8.93], [9.505, 4.981, 12.307], [13.0, 10.94, 11.623], [11.131, 2.735, 4.169], [4.171, 4.002, 6.1], [11.129, 4.497, 7.769], [1.848, 9.549, 8.874], [10.227, 11.396, 9.334], [6.797, 9.039, 3.137], [1.637, 10.447, 11.216], [0.231, 5.224, 4.812], [11.264, 6.345, 2.096], [2.412, 12.688, 10.656], [7.249, 6.269, 12.158], [8.613, 2.671, 9.624], [2.576, 10.184, 13.52], [3.028, 5.906, 12.043], [10.157, 6.327, 4.41], [7.391, 12.53, 13.69], [4.304, 0.666, 0.001], [7.606, 11.275, 6.645]], "Se": [[9.825, 8.443, 1.018], [4.381, 7.169, 10.486], [4.447, 9.382, 2.818], [0.699, 3.432, 10.122], [4.763, 6.147, 5.305], [0.472, 3.858, 13.712], [9.845, 8.008, 7.939], [6.346, 10.388, 13.391], [1.337, 9.124, 4.832], [6.995, 6.636, 2.925], [11.717, 9.665, 10.044], [12.658, 4.119, 2.974], [0.578, 7.234, 2.011], [8.532, 8.212, 11.379], [2.811, 4.798, 7.981], [5.114, 3.369, 10.546], [11.597, 5.388, 11.244], [4.065, 6.484, 0.342], [11.171, 12.202, 7.307], [7.817, 10.918, 9.034], [13.399, 3.502, 6.7], [3.878, 8.854, 7.709], [4.232, 2.983, 0.662], [5.956, 12.955, 6.24], [9.671, 4.156, 5.528], [9.261, 2.473, 12.052], [9.585, 4.739, 1.059], [0.348, 7.814, 8.311], [6.831, 3.231, 3.395], [1.247, 1.245, 2.251], [8.478, 5.035, 9.265], [12.301, 6.905, 5.475], [0.95, 7.252, 12.082], [4.672, 12.175, 10.027], [6.838, 9.047, 5.748], [10.123, 1.211, 2.606], [10.629, 2.108, 8.544]]}}, "run_times": ["melt and quench on a learned NEP in LAMMPS, and an anneal on PET-MAD-S 1.6, 6 runs (100 atoms): 1,616 to 1,730 s each on 4 vCPUs (AMD EPYC).", "r²SCAN+rVV10 relaxation in VASP, 6 runs (100 atoms): 776 to 1,259 s each on 16 vCPUs (AMD EPYC, Intel Xeon).", "r²SCAN response to a field in VASP, 4 runs (100 atoms): 1,705 to 5,195 s each on 16 vCPUs (AMD EPYC, Intel Xeon).", "r²SCAN+rVV10 force constants in VASP, 4 runs (100 atoms): 353 to 937 s each on 16 vCPUs (AMD EPYC, Intel Xeon).", "r²SCAN+rVV10 elastic constants in VASP, 5 runs (100 atoms): 860 to 1,208 s each on 16 vCPUs (AMD EPYC, Intel Xeon).", "HSE06 levels in VASP, 4 runs (100 atoms): 171 to 210 s each on 16 vCPUs (AMD EPYC).", "r²SCAN optical spectrum in VASP, 4 runs (100 atoms): 552 to 599 s each on 16 vCPUs (AMD EPYC).", "r²SCAN+rVV10 elastic constants in VASP, with no result: 1,540 s on 16 vCPUs (AMD EPYC)."]}